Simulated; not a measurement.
{"formula": "CsVF5", "space_group": "C2/c", "property": "electric field gradients and quadrupole couplings", "method": {"name": "r²SCAN+U (U = 1 eV on V)", "program": "dft", "known_error": "In our tests on 74 crystals, none a known magnet or with a U, 83 quadrupole couplings lay typically 10% from the measured ones, but small ones can be far off, and in four salts with nearly degenerate d orbitals Fe's Mössbauer splittings were mostly 1.6 to 3 times too large."}, "notes": ["The gradients are for atoms at rest. Vzz is the tensor's principal value of largest size. A coupling is the size of eQVzz/h, for the isotope's tabulated quadrupole moment Q (Stone, IAEA, INDC(NDS)-0833, 2021). A site's number counts its element's sites in the structure's order.", "The gradients are those of the magnetic state, whose order, uneven filling of the orbitals or slight distortion can give a site a gradient or an asymmetry that the structure's symmetry forbids. Where it makes a site's atoms differ, the largest is given. An NQR line leaves out the hyperfine field of that order, which would split it.", "The remaining notes are on the crystal's structure and ground state.", "In our tests on five chlorides and bromides, the gap in r²SCAN with a U was up to 1.5 eV too narrow. We have tested no fluoride, whose gap may be several eV too narrow.", "r²SCAN+U can choose the wrong magnetic order, or give one to a crystal that really has none.", "A U can give moments to a compound with one d electron that really has none, as it does the metal SrVO₃, and VO₂, whose ions really pair.", "With a U, an order of the d orbitals can distort a crystal far more than it really does."], "caution": "Some of these results are doubtful; see the notes after them.", "values": {"sites": {"Cs": {"Vzz_1e21_V_per_m2": 0.81, "asymmetry": 0.93, "isotope": "133Cs", "quadrupole_coupling_size_MHz": 0.067, "highest_NQR_line_MHz": 0.013}, "V": {"Vzz_1e21_V_per_m2": -10.8, "asymmetry": 0.14, "Vzz_axis": "at 46° to its shortest bond (to F)", "isotope": "51V", "quadrupole_coupling_size_MHz": 13.6, "highest_NQR_line_MHz": 2.92}, "F1": {"Vzz_1e21_V_per_m2": 12.9, "asymmetry": 0.09}, "F2": {"Vzz_1e21_V_per_m2": 6.61, "asymmetry": 0.12}, "F3": {"Vzz_1e21_V_per_m2": 6.7, "asymmetry": 0.12}}}, "structure": {"cell": {"a": 11.329, "b": 8.21, "c": 7.691, "beta": 132.75}, "sites": [["Cs", "4e", 0, 0.471, 0.25], ["V", "4a", 0, 0, 0], ["F", "4e", 0, 0.0434, 0.25], ["F", "8f", 0.005, 0.2173, 0.5434], ["F", "8f", 0.2178, 0.0023, 0.7181]], "relaxed_in": "r²SCAN+U (U = 1 eV on V)", "starting_structure": "a calculated one from the Alexandria database"}, "ground_state": {"method": "r²SCAN+U", "program": "dft", "energy_above_hull_meV_per_atom": 47, "magnetic_order": "ferromagnetic", "kind_of_order_is_decided_in_this_method": false}, "notes_on_the_results": {"notes": ["Among the atoms of V, Vzz lies along 2 different directions.", "By Löwdin's projections, V's d orbitals hold 2.92 electrons, and dxy + dx²−y² − (dxz + dyz)/2 − dz² is −0.41, with z along the axis of Vzz. These counts move charge from anions to cations, so they compare only between sites with like neighbours, and to about 0.03 electron. A positive imbalance makes Vzz more positive, but uneven p orbitals, which aren't counted, often outweigh it.", "Where the asymmetry is near 1, Vzz's sign and axis say little.", "The remaining notes are on the crystal's structure and ground state.", "The crystal's structure is within 0.1 Å of space group Imma.", "The crystal's relaxation began in space group Imma with 14 atoms in the primitive cell, and didn't keep that symmetry.", "The crystal lies 47 meV per atom above another structure of this formula, one built by analogy with a form of RbCrF₅, in space group Pmc2_1.", "The magnetic order is undecided, since the lowest states are too close to rank with confidence.", "The electrons with a U may settle in several states, and this is the lowest that a search found in this cell."]}, "run_times": {"this_property": ["r²SCAN+U single point with electric field gradients (14 atoms, 192 k-points, spin-polarised): 20 s on 16 vCPUs (AMD EPYC).", "r²SCAN+U single point (14 atoms, 192 k-points, spin-polarised): 67 s on 16 vCPUs (Intel Xeon).", "Together these used 23 vCPU-minutes."]}}